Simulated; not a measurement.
{"formula": "MgCd4S5", "space_group": "I-4", "property": "surface energy and band edges", "of": {"face": "(1 0 1)", "terminations": ["S, with Cd at 0.18 Å beneath it as cut", "Cd, with S at 0.30 Å and Cd at 0.96 Å beneath it as cut"]}, "method": {"name": "r²SCAN+rVV10 on a slab", "program": "dft"}, "notes": ["The cut breaks 10.0 Cd–S (2.53 to 2.54 Å) bonds per nm², for the two new faces together.", "The slab's two sides differ, so its energy and stress are their means, and any pair of numbers is in the order of the terminations.", "The slab is bare and stoichiometric. A learned potential (PET-OMat) chose its cut.", "The remaining notes are on the crystal's structure and ground state.", "The gap in r²SCAN+rVV10 is typically 20 to 30% too narrow, by our tests."], "caution": "Some of these results are doubtful; see the notes after them.", "structure": {"cell": {"a": 9.181, "c": 5.81}, "sites": [["Mg", "2a", 0, 0, 0], ["Cd", "8g", 0.1005, 0.2981, 0.5008], ["S", "2c", 0, 0.5, 0.25], ["S", "8g", 0.0966, 0.8053, 0.7585]], "relaxed_in": "r²SCAN+rVV10", "starting_structure": "a calculated one, made by putting other elements into a structure from the Materials Project or the Crystallography Open Database and relaxing it with the learned potential PET-OMat", "slab": {"atoms": 50, "thickness_A": 24.5, "surface_cell": {"a": 7.11, "b": 7.11, "gamma": 80.4}}}, "values": {"mean_surface_energy_J_per_m2": null, "ionisation_energy_eV": null, "electron_affinity_eV": null}, "ground_state": {"method": "r²SCAN+rVV10", "program": "dft", "energy_above_hull_meV_per_atom": 14, "magnetic_order": "none"}, "notes_on_the_results": {"notes": ["As cut, the slab has an electric field inside, from a polar cut or from charge that passes between its sides, and it wasn't relaxed. Another termination of this face needn't have one. Such a field tilts a slab's levels, and makes its energy depend on its thickness. So its figures are unreliable, and none is given as a value."], "on_the_method": {"known_error": "None applies, since it gives no value."}}, "run_times": {"this_property": ["The learned potential PET-OMat, first guess at the structure, which DFT may not use (10 atoms): 8 s on 4 vCPUs (AMD EPYC).", "The learned potential PET-OMat, screening and relaxations of candidate slabs, 4 runs (at most 128 atoms): from 34 s (1 face) to 3.4 min (15 faces) on 16 vCPUs, summing to 6.4 min.", "r²SCAN+rVV10 relaxation in a fixed cell (50 atoms, 3 k-points, cell with vacuum, 5 steps): 1.9 min on 4 vCPUs (Intel Xeon Platinum 8375C).", "r²SCAN+rVV10 relaxation in a fixed cell, 5 runs (cell with vacuum): from 24 s (50 atoms, 3 k-points, 5 steps) to 51 s (40 atoms, 6 k-points, 7 steps) on 16 vCPUs (AMD EPYC), summing to 3.1 min.", "r²SCAN+rVV10 single point, 5 runs: from 7 s (10 atoms, 48 k-points) to 2.1 min (50 atoms, 4 k-points, cell with vacuum) on 4 vCPUs, summing to 3.5 min.", "r²SCAN+rVV10 single point, 15 runs: from 13 s (50 atoms, 3 k-points, cell with vacuum) to 3.7 min (50 atoms, 64 k-points, cell with vacuum) on 16 vCPUs, summing to 12 min.", "r²SCAN+rVV10 single point with band energies, 3 runs (cell with vacuum): from 86 s (60 atoms, 15 k-points, bands at 18 k-points) to 4.5 min (80 atoms, 6 k-points, bands at 17 k-points) on 16 vCPUs, summing to 9.2 min.", "r²SCAN+rVV10 single point with band energies (10 atoms, 45 k-points, bands at 1 k-point): 5 s on 4 vCPUs (AMD EPYC).", "HSE06 single point (10 atoms, 45 k-points): 12 s on 16 vCPUs (AMD EPYC).", "HSE06 single point, 3 runs (cell with vacuum): from 57 s (50 atoms, 2 k-points) to 3.2 min (50 atoms, 3 k-points) on 16 vCPUs, summing to 6.9 min.", "Together these used 11 vCPU-hours.", "These runs were for 5 cuts of its faces together."]}}